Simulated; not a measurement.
{"formula": "K2CaHgSb2", "space_group": "Ibam", "property": "Bader charges", "method": {"name": "r²SCAN+rVV10, with Bader's analysis of the density", "program": "our DFT code", "known_error": "In our tests on over 100 crystals, our DFT code's and VASP's mean charges of an element differed by 0.01 e in the median, and by about 0.3 e at most, in perchlorates, where our DFT code's match a calculation with all the electrons."}, "notes": ["A Bader charge is not an oxidation state: in a salt it's usually smaller, and in an alloy it also counts how the atoms share the space.", "Our own script averages the atoms' charges, and gives any maximum of the density on a bond between two like atoms of a non-metal or metalloid to those atoms.", "The values leave out spin–orbit coupling.", "The remaining notes are on the crystal's structure and ground state.", "Without spin–orbit coupling, a narrow gap in r²SCAN+rVV10 of a compound of Sb, Te, Hg or Tl can be too wide as well as too narrow."], "values": {"mean_charges_e": {"K": 0.76, "Ca": 1.34, "Hg": -0.24, "Sb": -1.31}, "mean_basin_volumes_Å3": {"K": 24.9, "Ca": 15.9, "Hg": 29.8, "Sb": 55.7}}, "structure": {"cell": {"a": 6.973, "b": 16.344, "c": 7.265}, "sites": [["K", "8j", 0.2291, 0.3252, 0], ["Ca", "4a", 0, 0, 0.25], ["Hg", "4b", 0.5, 0, 0.25], ["Sb", "8j", 0.239, 0.6056, 0]], "relaxed_in": "r²SCAN+rVV10", "starting_structure": "a calculated one from the Alexandria database"}, "ground_state": {"method": "r²SCAN+rVV10", "program": "our DFT code", "energy_above_hull_meV_per_atom": 34, "magnetic_order": "none"}, "run_times": {"this_property": ["Our DFT code, r²SCAN+rVV10 single point with Bader charges (12 atoms, 120 k-points): 86 s on 4 vCPUs (Intel Xeon)."]}}